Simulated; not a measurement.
{"formula": "Sr2CaAmO6", "space_group": "P2_1/c", "property": "relaxed structure and formation energy", "method": {"name": "r²SCAN", "program": "dft", "known_error": "On compounds of Pa to Cm in our tests, with or without rVV10, it missed over 50 measured formation enthalpies by 0.07 to 0.08 eV per atom and 147 volumes by 2.2% on average."}, "notes": ["DFT took every step of the relaxation. No distortion of lower symmetry was looked for, except any that an order of spins or orbitals brings, so the crystal may be unstable against one.", "The values with spin–orbit coupling rest on a further run, with no atom moved and the spins started along c. All the others leave it out. With Pa to Cm we haven't tested the coupling's effect on the formation energy against measurement, and it can differ much between functionals and between programs.", "The hull is built from a list of measured and predicted phases of these elements, in the same method. Most of those were relaxed by a learned potential and then loosely by DFT, which in a few left the potential's cell as it was.", "In our tests the cohesive energies of Th to Cm missed by up to 1 eV per atom.", "The density takes Am's mass number as 243.", "A label such as O1 counts that element's sites, in the structure's order.", "Our list of phases has no other structure of this formula, so none was compared.", "Nearly all the compounds of Am from which the hull is built are copies of like elements' compounds, so a missing competing phase is likelier than usual.", "A partly filled 5f shell has several states in r²SCAN, and a calculation can end in one that is up to 0.1 eV per atom above the lowest, with another gap and another ranking of the magnetic orders. In our tests against measurement, r²SCAN bound trivalent americium too weakly, by about 0.8 eV for each Am atom, and tetravalent by 0.4. So it can make americium divalent where it really isn't.", "The moments on americium are the spins alone, without the orbital moment, which opposes the spin and is usually as large or larger. The real moments on americium, and their order, may be quite different, or they may vanish.", "Americium has no stable isotope, so this crystal is radioactive.", "r²SCAN can choose the wrong magnetic order, or give one to a crystal that really has none."], "caution": "Some of these results are doubtful; see the notes after them.", "structure": {"cell": {"a": 5.897, "b": 6.051, "c": 10.253, "beta": 125.07}, "sites": [["Sr", "4e", 0.2367, 0.0489, 0.7485], ["Ca", "2a", 0, 0, 0], ["Am", "2d", 0.5, 0, 0.5], ["O", "4e", 0.1734, 0.1894, 0.4526], ["O", "4e", 0.2529, 0.7208, 0.4415], ["O", "4e", 0.3645, 0.0397, 0.2648]], "relaxed_in": "r²SCAN", "before_relaxation": {"source": "a guess, made by putting other elements into another crystal's structure, with its cell estimated from like compounds, by learned potentials and a fit to DFT's volumes", "left_out_as_compressed": true, "compared_with": "the relaxed cell, which is over 3% larger"}}, "values": {"formation_energy_eV_per_atom": -2.884, "energy_above_hull_meV_per_atom": 0, "cohesive_energy_eV_per_atom": 5.38, "band_gap_eV": 0.49, "gap_is_direct": true, "least_direct_gap_eV": 0.49, "density_g_per_cm3": 6.15, "volume_Å3_per_atom": 14.97, "magnetic_order": "ferromagnetic", "kind_of_order_is_decided_in_this_method": false, "net_moment_μB_per_formula_unit": 3.0, "formation_energy_with_spin_orbit_eV_per_atom": -2.969, "band_gap_with_spin_orbit_eV": 0.51, "dimensions_of_bonding": 3, "is_polar": false, "nearest_neighbours_Å": {"Am–O": 2.05, "Ca–O": 2.31, "Sr–O": 2.49}, "neighbours": {"Sr": "8 O at 2.49 to 3.04 Å [1 more O at 3.51 Å]", "Ca": "6 O (2 at 2.31 and 4 at 2.32 Å) [CaO₆ octahedron, angles 86 to 94°]", "Am": "6 O (2 at 2.05, 2 at 2.07 and 2 at 2.08 Å) [AmO₆ octahedron]", "O1": "1 Am at 2.05 Å, 1 Ca at 2.32 Å and 3 Sr (1 at 2.54, 1 at 2.82 and 1 at 2.96 Å)", "O2": "1 Am at 2.08 Å, 1 Ca at 2.32 Å and 3 Sr (1 at 2.52, 1 at 2.76 and 1 at 3.04 Å)", "O3": "1 Am at 2.07 Å, 1 Ca at 2.31 Å and 2 Sr at 2.49 and 2.58 Å"}, "shortest_distances_of_other_pairs_Å": {"Sr–Ca": 3.44, "Sr–Am": 3.45}, "lowest_mixture_of_other_formulas": [{"formula": "Sr2AmO5", "space_group": "P2_1/c", "share_of_atoms": 0.8, "formation_energy_eV_per_atom": -2.776, "structure_is_by_analogy": true}, {"formula": "CaO", "space_group": "Fm-3m", "share_of_atoms": 0.2, "formation_energy_eV_per_atom": -3.219, "structure_is_from": "the Materials Project"}], "energy_above_that_mixture_meV_per_atom": -19}, "notes_on_the_results": {"notes": ["Another state ties with parallel spins, which are shown by convention.", "Through its 8 O, Sr shares faces with 1 Ca and 1 Am, edges with 4 Sr, 2 Ca and 2 Am, and corners with 6 Sr, 1 Ca and 1 Am. Through its 6 O, Ca shares faces with 2 Sr, edges with 4 Sr, and corners with 2 Sr and 6 Am. Through its 6 O, Am shares faces with 2 Sr, edges with 4 Sr, and corners with 2 Sr and 6 Ca.", "The formation energy is relative to fcc Sr (ferromagnetic in r²SCAN, unlike the real metal; the moments lower that metal by about 8 meV per Sr atom), fcc Ca, distorted double hcp Am (antiferromagnetic in r²SCAN, unlike the real metal) and O₂ molecules.", "The relaxed crystal is itself among the listed phases, one built by analogy with a form of Sr₂CaUO₆.", "The magnetic order is undecided, since the lowest states are too close to rank with confidence.", "The gap depends on the order: in r²SCAN and on the same k-points, another state, with opposed spins and no net moment, has a gap that is 0.11 eV wider.", "The band gap is direct, at the zone-boundary point k = (0.5, 0, 0). Both edges of the gap belong to the majority spin. r²SCAN puts the filled 5f levels of americium too high and the empty ones too low, so the real gap may be much wider than r²SCAN's, as it was by 1.5 to 2 eV in our tests of three dioxides. Here k is in the reciprocal axes of the conventional cell.", "Spin–orbit coupling changes the gap by at most a third, and on average narrows the direct gaps by under a third of the least one, so the bands are taken not to be inverted by it."]}, "run_times": {"relaxation_and_ground_state": ["r²SCAN single point, 2 runs (20 atoms, 36 k-points, spin-polarised): 23 s (light settings) and 36 s on 4 vCPUs (AMD EPYC).", "r²SCAN single point, 22 runs (spin-polarised): from 12 s (20 atoms, 48 k-points, light settings) to 2.1 min (40 atoms, 24 k-points, light settings) on 16 vCPUs, summing to 20 min.", "r²SCAN relaxation (20 atoms, 72 k-points, spin-polarised, 10 steps): 2.7 min on 16 vCPUs (AMD EPYC).", "r²SCAN single point with band energies, 4 runs (20 atoms, spin-polarised): from 20 s (36 k-points, bands at 16 k-points) to 1.9 min (144 k-points, bands at 20 k-points) on 16 vCPUs, summing to 4.4 min.", "r²SCAN+SOC single point with band energies, 2 runs (20 atoms, 36 k-points): 2.8 min (bands at 16 k-points) and 12 min (with a search for the band edges over many further k-points) on 16 vCPUs (Intel Xeon).", "Together these used 11 vCPU-hours."]}}